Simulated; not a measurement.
{"formula": "MgAuZn11", "space_group": "C2/m", "property": "relaxed structure and formation energy", "method": {"name": "r²SCAN", "program": "dft", "known_error": "On alloys and other crystals with few anions or none in our tests, it missed measured formation enthalpies by 0.05 eV per atom and volumes by 1.5% on average. Its competing phases and elements may have used any of our builds. Put on one zero, their energies agreed within 0.13 meV per atom in nine of ten, but about one magnetic run in fifty ended in another state."}, "notes": ["A learned potential took the relaxation's first steps, and DFT finished it. No distortion of lower symmetry was looked for, except any that an order of spins or orbitals brings, so the crystal may be unstable against one.", "The values with spin–orbit coupling rest on a further run, with no atom moved. All the others leave it out.", "The hull is built from a list of measured and predicted phases of these elements, in the same method. Most of those were relaxed by a learned potential and then loosely by DFT, which in a few left the potential's cell as it was.", "In our tests the cohesive energies of 22 transition metals missed by 0.4 eV per atom on average, and a compound carries its elements' errors in proportion.", "The states at the Fermi level are averaged over about 0.1 eV.", "A label such as Zn1 counts that element's sites, in the structure's order.", "The formation energy is relative to hcp Mg, fcc Au and hcp Zn.", "Our list of phases has no other structure of this formula, so none was compared."], "values": {"formation_energy_eV_per_atom": -0.046, "energy_above_hull_meV_per_atom": 52, "cohesive_energy_eV_per_atom": 1.69, "band_gap_eV": 0.0, "states_at_fermi_level_per_eV_per_atom": 0.28, "unenhanced_sommerfeld_coefficient_mJ_per_K2_per_mol_of_atoms": 0.65, "density_g_per_cm3": 7.79, "volume_Å3_per_atom": 15.42, "magnetic_order": "none", "formation_energy_with_spin_orbit_eV_per_atom": -0.05, "band_gap_with_spin_orbit_eV": 0.0, "states_at_fermi_level_with_spin_orbit_per_eV_per_atom": 0.28, "dimensions_of_bonding": 3, "is_polar": false, "nearest_neighbours_Å": {"Zn–Zn": 2.51, "Au–Zn": 2.61, "Mg–Zn": 3.06}, "neighbours": {"Mg": "18 Zn at 3.06 to 3.40 Å and 2 Au at 3.30 Å", "Au": "10 Zn (4 at 2.61, 2 at 2.65 and 4 at 2.75 Å) and 2 Mg at 3.30 Å [icosahedron]", "Zn1": "8 Zn (4 at 2.56 and 4 at 2.69 Å), 2 Au at 2.65 Å and 2 Mg at 3.30 Å [icosahedron]", "Zn2": "10 Zn at 2.51 to 2.70 Å and 2 Mg at 3.40 Å [distorted icosahedron]", "Zn3": "9 Zn at 2.51 to 2.98 Å, 1 Au at 2.61 Å and 2 Mg at 3.24 and 3.31 Å [distorted icosahedron]", "Zn4": "12 Zn at 2.58 to 3.30 Å, 1 Au at 2.75 Å and 1 Mg at 3.06 Å"}, "lowest_mixture_of_other_formulas": [{"formula": "Zn", "share_of_atoms": 0.769}, {"formula": "MgAuZn", "space_group": "Cmcm", "share_of_atoms": 0.231, "formation_energy_eV_per_atom": -0.421, "structure_is_from": "Alexandria"}], "energy_above_that_mixture_meV_per_atom": 52}, "structure": {"cell": {"a": 5.299, "b": 12.519, "c": 6.597, "beta": 113.67}, "sites": [["Mg", "2a", 0, 0, 0], ["Au", "2c", 0, 0, 0.5], ["Zn", "2d", 0, 0.5, 0.5], ["Zn", "4e", 0.25, 0.25, 0], ["Zn", "8j", 0.0995, 0.3871, 0.2163], ["Zn", "8j", 0.1871, 0.1761, 0.3518]], "relaxed_in": "r²SCAN", "before_relaxation": {"source": "a calculated one from the Alexandria database", "space_group": "C2/m", "cell": {"a": 5.343, "b": 12.95, "c": 6.569, "beta": 112.13}, "sites": [["Mg", "2a", 0, 0, 0], ["Au", "2c", 0, 0, 0.5], ["Zn", "2d", 0, 0.5, 0.5], ["Zn", "4e", 0.25, 0.25, 0], ["Zn", "8j", 0.099, 0.3887, 0.2135], ["Zn", "8j", 0.174, 0.1762, 0.3525]]}}, "notes_on_the_results": {"notes": ["No lower state came from starting with parallel spins."]}, "run_times": {"relaxation_and_ground_state": ["The learned potential PET-MAD, first guess at the structure, which DFT may not use (13 atoms): 12 s on 4 vCPUs (AMD EPYC).", "r²SCAN single point, 2 runs (13 atoms): 10 s (48 k-points, spin-polarised) and 20 s (192 k-points, light settings) on 4 vCPUs.", "r²SCAN single point, 3 runs (13 atoms): from 11 s (192 k-points, spin-polarised, light settings) to 22 s (450 k-points) on 16 vCPUs (Intel Xeon), summing to 51 s.", "r²SCAN relaxation, 2 runs (13 atoms): 22 s (240 k-points, 10 steps) and 40 s (450 k-points, 5 steps) on 16 vCPUs.", "r²SCAN single point with band energies (13 atoms, 240 k-points, bands at 338 k-points): 18 s on 16 vCPUs (Intel Xeon).", "r²SCAN single point with density of states (13 atoms, 108 k-points, 864-point k-mesh for the density of states): 7 s on 16 vCPUs (AMD EPYC).", "r²SCAN+SOC single point with density of states (13 atoms, 108 k-points, 864-point k-mesh for the density of states): 43 s on 16 vCPUs (AMD EPYC).", "Together these used 51 vCPU-minutes."]}}